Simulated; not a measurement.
{"formula": "NaCaB5O6(OH)6·5H2O", "space_group": "P-1", "property": "relaxed structure and ground state", "method": {"name": "PBE+D3", "program": "dft", "in_general": "The crystal is relaxed with density functional theory in a plane-wave PAW code, using PBE+D3, with spin. That is PBE, a GGA functional, with the D3(BJ) correction for dispersion forces. DFT starts from a learned potential's guess (PET-MAD or PET-OMat) where that lies near the starting structure, and from the starting structure too where the guess goes far. A few collinear magnetic orders are tried wherever a moment survives, and the relaxation keeps the starting symmetry unless such an order lowers it. All this is at 0 K, for perfectly ordered crystals, without zero-point energy, spin–orbit coupling or a Hubbard U."}, "values": {"volume_Å3_per_atom": 8.38, "density_g_per_cm3": 2.01, "formation_energy_eV_per_atom": -1.677, "band_gap_eV": 5.27, "least_direct_gap_eV": 5.33, "magnetic_order": "none"}, "structure": {"cell": {"a": 6.609, "b": 8.71, "c": 12.772, "alpha": 104.96, "beta": 90.59, "gamma": 108.39}, "sites": [["Na", "2i", 0.2456, 0.4721, 0.0001], ["Ca", "2i", 0.2987, 0.1441, 0.525], ["H", "2i", 0.0319, 0.7855, 0.5555], ["H", "2i", 0.0948, 0.5857, 0.8402], ["H", "2i", 0.0694, 0.0848, 0.7083], ["H", "2i", 0.0981, 0.0939, 0.9197], ["H", "2i", 0.1258, 0.1468, 0.106], ["H", "2i", 0.1214, 0.4035, 0.3286], ["H", "2i", 0.1327, 0.824, 0.8196], ["H", "2i", 0.1745, 0.4341, 0.6305], ["H", "2i", 0.3012, 0.076, 0.729], ["H", "2i", 0.339, 0.1855, 0.972], ["H", "2i", 0.2905, 0.586, 0.4975], ["H", "2i", 0.324, 0.801, 0.0914], ["H", "2i", 0.3308, 0.7973, 0.9641], ["H", "2i", 0.4216, 0.5362, 0.6459], ["H", "2i", 0.3931, 0.3593, 0.801], ["H", "2i", 0.493, 0.4457, 0.1816], ["B", "2i", 0.1033, 0.6464, 0.2284], ["B", "2i", 0.222, 0.7634, 0.4286], ["B", "2i", 0.207, 0.1873, 0.2736], ["B", "2i", 0.3308, 0.9461, 0.2985], ["B", "2i", 0.4299, 0.8251, 0.7712], ["O", "2i", 0.0027, 0.4858, 0.8617], ["O", "2i", 0.0593, 0.1131, 0.1697], ["O", "2i", 0.0748, 0.8391, 0.4958], ["O", "2i", 0.0929, 0.6236, 0.3313], ["O", "2i", 0.1397, 0.3105, 0.3526], ["O", "2i", 0.189, 0.1856, 0.9811], ["O", "2i", 0.2123, 0.7953, 0.2082], ["O", "2i", 0.2029, 0.0582, 0.3281], ["O", "2i", 0.224, 0.1493, 0.7111], ["O", "2i", 0.2454, 0.7648, 0.8198], ["O", "2i", 0.3104, 0.4394, 0.5975], ["O", "2i", 0.3463, 0.7018, 0.493], ["O", "2i", 0.38, 0.8972, 0.3941], ["O", "2i", 0.395, 0.7717, 0.0242], ["O", "2i", 0.4297, 0.2649, 0.2424], ["O", "2i", 0.4663, 0.9709, 0.7425], ["O", "2i", 0.4821, 0.4637, 0.8545]], "relaxed_in": "PBE+D3", "starting_structure": "a measured one from the Crystallography Open Database", "before_relaxation": {"space_group": "P-1", "cell": {"a": 6.678, "b": 8.816, "c": 12.87, "alpha": 104.98, "beta": 90.36, "gamma": 109.05}, "sites": [["Na", "2i", 0.2438, 0.4774, 0.0015], ["Ca", "2i", 0.3042, 0.1422, 0.5256], ["H", "2i", 0.025, 0.807, 0.545], ["H", "2i", 0.078, 0.555, 0.842], ["H", "2i", 0.088, 0.092, 0.718], ["H", "2i", 0.113, 0.12, 0.931], ["H", "2i", 0.122, 0.134, 0.127], ["H", "2i", 0.128, 0.379, 0.331], ["H", "2i", 0.147, 0.811, 0.813], ["H", "2i", 0.229, 0.439, 0.627], ["H", "2i", 0.285, 0.086, 0.73], ["H", "2i", 0.294, 0.192, 0.973], ["H", "2i", 0.302, 0.603, 0.478], ["H", "2i", 0.336, 0.798, 0.078], ["H", "2i", 0.338, 0.809, 0.979], ["H", "2i", 0.418, 0.513, 0.634], ["H", "2i", 0.421, 0.392, 0.816], ["H", "2i", 0.487, 0.445, 0.165], ["B", "2i", 0.1005, 0.6536, 0.23], ["B", "2i", 0.2166, 0.7656, 0.4263], ["B", "2i", 0.2179, 0.1891, 0.276], ["B", "2i", 0.3315, 0.9494, 0.2998], ["B", "2i", 0.4276, 0.8263, 0.7697], ["O", "2i", 0.0025, 0.4776, 0.8597], ["O", "2i", 0.0631, 0.1132, 0.1772], ["O", "2i", 0.0735, 0.842, 0.4932], ["O", "2i", 0.0888, 0.6299, 0.3308], ["O", "2i", 0.1639, 0.3183, 0.3531], ["O", "2i", 0.185, 0.1925, 0.9794], ["O", "2i", 0.2071, 0.8015, 0.211], ["O", "2i", 0.216, 0.065, 0.3323], ["O", "2i", 0.224, 0.1462, 0.7106], ["O", "2i", 0.2405, 0.7617, 0.813], ["O", "2i", 0.3302, 0.4293, 0.6021], ["O", "2i", 0.3317, 0.7008, 0.4915], ["O", "2i", 0.3792, 0.8976, 0.3934], ["O", "2i", 0.3893, 0.7748, 0.0235], ["O", "2i", 0.4333, 0.2591, 0.2398], ["O", "2i", 0.4664, 0.9711, 0.7424], ["O", "2i", 0.487, 0.4707, 0.8586]]}}, "measured": ["Measured at an unlisted temperature: a = 6.678 Å, b = 8.816 Å, c = 12.870 Å, α = 104.98°, β = 90.36° and γ = 109.05° (Ghose et al., American Mineralogist 63, 160, 1978; COD 9000600). The relaxed volume is 2.6% smaller. In the measured cell, the relaxed fractional coordinates put every atom but H within 0.20 Å of its measured place, and every H within 0.36 Å. A measured place of H is often rough, above all where it was found with X-rays, which hardly see H and put it too near the atom that it is bonded to."], "notes_on_the_results": {"notes": ["Relaxed NaCaB₅O₆(OH)₆·5H₂O: space group P-1, 80 atoms in the primitive cell, 8.38 Å³ per atom, 2.01 g/cm³", "Neighbours: Na has 6 O at 2.35 to 2.46 Å [NaO₆ octahedron, angles 82 to 107°]. Ca has 8 O at 2.35 to 2.57 Å [1 more O at 3.26 Å]. H1, H3, H4, H6, H8, H13, H14, H15 and H16 have 1 O at 0.98 to 0.99 Å, and face 1 O at 1.79 to 1.98 Å (O–H···O 154 to 176°). H2, H5, H7, H9, H10 and H12 have 1 O at 1.00 to 1.03 Å, and face 1 O at 1.53 to 1.74 Å (O–H···O 162 to 173°). H11 has 1 O at 0.98 Å, and faces 1 O at 2.06 Å (O–H···O 141°). B1 and B5 have 3 O at 1.36 to 1.39 Å. B2, B3 and B4 have 4 O at 1.46 to 1.52 Å. O1 has 1 H at 1.00 Å, 1 B at 1.39 Å and 2 Na at 2.43 and 2.46 Å. O2, O5 and O10 have 1 H at 0.98 to 1.03 Å and 1 B at 1.39 to 1.50 Å. O3 has 1 H at 0.99 Å, 1 B at 1.50 Å and 2 Ca at 2.53 Å. O4, O7, O15 and O16 have 2 B at 1.36 to 1.52 Å (119 to 123° apart). O6 and O14 have 2 H at 0.98 to 1.00 Å (106 to 110° apart) and 1 Na at 2.35 to 2.42 Å. O8 has 2 B at 1.46 and 1.47 Å (123° apart) and 1 Ca at 2.45 Å. O9 and O11 have 2 H at 0.98 to 1.00 Å (105 to 106° apart) and 1 Ca at 2.43 to 2.47 Å. O12 has 1 H at 0.98 Å, 1 B at 1.46 Å and 1 Ca at 2.35 Å. O13 has 2 B at 1.46 and 1.47 Å (121° apart) and 2 Ca at 2.52 and 2.57 Å. O17 has 2 H at 0.99 Å (107° apart) and 2 Na at 2.40 and 2.44 Å (Na–O–Na 84°). The shortest Na–Na distance is 3.24 Å and Ca–Ca 3.89 Å.", "The strongest bonds, judged by their lengths, form layers, and the shortest contact between those is H–O at 1.65 Å. Between atoms other than H it is O–O at 2.64 Å.", "DFT ends in this structure both from the starting structure and from a learned potential's guess.", "Formation energy: −1.677 eV per atom, from bcc Na (space group Im-3m), fcc Ca (space group Fm-3m), H₂ molecules, α-rhombohedral B (space group R-3m) and O₂ molecules.", "Magnetism: no moments survive from a start with parallel spins.", "Band gap (PBE+D3): 5.27 eV, indirect, from the zone-boundary point k = (0, 0.5, −0.5) to Γ. The least direct gap is 5.33 eV, at Γ. Here k is in the reciprocal axes of the conventional cell."]}, "run_times": {"this_calculation": ["The learned potential PET-MAD, first guess at the structure, which DFT may not use (80 atoms): 41 s on 4 vCPUs (AMD EPYC).", "PBE+D3 single point, 2 runs (80 atoms, 18 k-points, spin-polarised): 18 to 21 s each on 16 vCPUs.", "PBE+D3 relaxation, 4 runs (80 atoms): from 12 s (12 k-points, 4 steps) to 43 s (18 k-points, 12 steps) on 16 vCPUs, summing to 2.0 min.", "PBE+D3 single point with band energies, 2 runs (80 atoms, 18 k-points): 17 s (bands at 36 k-points) and 39 s (bands at 93 k-points) on 16 vCPUs (AMD EPYC).", "s-dftd3, D3 dispersion energies at several volumes (80 atoms): 1 s on 4 vCPUs (Intel Xeon).", "Together these used 61 vCPU-minutes."]}}